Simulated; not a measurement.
{"formula": "Ti2Ru3Si", "space_group": "Cmmm", "property": "electric field gradients and quadrupole couplings", "method": {"name": "r²SCAN", "program": "dft", "known_error": "In our tests on 74 crystals, 83 quadrupole couplings of various elements lay typically 10% from the measured ones, and within 25% four times in five, though small ones can be far off."}, "notes": ["The gradients are for atoms at rest. Vzz is the tensor's principal value of largest size. A coupling is the size of eQVzz/h, for the isotope's tabulated quadrupole moment Q (Stone, IAEA, INDC(NDS)-0833, 2021). A site's number counts its element's sites in the structure's order."], "caution": "Some of these results are doubtful; see the notes after them.", "structure": {"cell": {"a": 4.268, "b": 12.826, "c": 5.999}, "sites": [["Ti", "2a", 0, 0, 0], ["Ti", "2d", 0, 0, 0.5], ["Ti", "4i", 0, 0.3325, 0], ["Ru", "4l", 0, 0.5, 0.252], ["Ru", "8n", 0, 0.1692, 0.2581], ["Si", "4j", 0, 0.3377, 0.5]], "relaxed_in": "r²SCAN", "starting_structure": "a calculated one from the Alexandria database"}, "values": {"sites": {"Ti1": {"Vzz_1e21_V_per_m2": -0.36, "asymmetry": 0.08, "Vzz_axis": "along c", "isotope": "49Ti", "quadrupole_coupling_size_MHz": 2.15, "highest_NQR_line_MHz": 0.461}, "Ti2": {"Vzz_1e21_V_per_m2": -3.7, "asymmetry": 0.11, "Vzz_axis": "along c", "isotope": "49Ti", "quadrupole_coupling_size_MHz": 22.1, "highest_NQR_line_MHz": 4.73}, "Ti3": {"Vzz_1e21_V_per_m2": 3.52, "asymmetry": 0.0, "Vzz_axis": "along c", "isotope": "49Ti", "quadrupole_coupling_size_MHz": 21.0, "highest_NQR_line_MHz": 4.5}, "Ru1": {"Vzz_1e21_V_per_m2": -2.53, "asymmetry": 0.54, "isotope": "101Ru", "quadrupole_coupling_size_MHz": 28.1, "highest_NQR_line_MHz": 8.02}, "Ru2": {"Vzz_1e21_V_per_m2": -2.48, "asymmetry": 0.65, "isotope": "101Ru", "quadrupole_coupling_size_MHz": 27.5, "highest_NQR_line_MHz": 7.72}, "Si": {"Vzz_1e21_V_per_m2": -0.83, "asymmetry": 0.42}}}, "ground_state": {"method": "r²SCAN", "program": "dft", "energy_above_hull_meV_per_atom": 68, "magnetic_order": "none"}, "notes_on_the_results": {"notes": ["At Ti1, a coarser mesh of k-points changes the gradient by 12%.", "At Ru1, Ru2 and Si, a coarser mesh of k-points may change the gradient by up to a quarter, or by 0.04 × 10²¹ V/m² where it is small."]}, "run_times": {"this_property": ["r²SCAN single point with electric field gradients (12 atoms, 1,152 k-points): 32 s on 16 vCPUs (Intel Xeon).", "r²SCAN single point with electric field gradients (12 atoms, 540 k-points): 42 s on 4 vCPUs (Intel Xeon).", "Together these used 11 vCPU-minutes."]}}